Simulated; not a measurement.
{"formula": "LaNiC2", "space_group": "Amm2", "property": "the elastic constants, and the bulk, shear and Young's moduli, in HSE06", "method": {"name": "small strains in HSE06, starting from the crystal as relaxed in HSE06", "program": "dft", "run_in": "HSE06", "as_run": ["The DFT code strained the relaxed crystal in HSE06. Its stresses are corrected for a coarse k-mesh by runs of r²SCAN. r²SCAN has next to no gap there, so a second coarse mesh checks that correction."], "in_general": "The crystal is relaxed in HSE06, with D3 dispersion if its ground state is in HSE06+D3 or has layers, chains or molecules, and strained slightly along each independent direction, in its magnetic order. Each cell's atoms are relaxed on a coarse k-mesh, and r²SCAN's change of stress on a fine one corrects for that, except in magnetic, correlated or nearly gapless insulators. The moduli are Hill's means at 0 K. The DFT code relaxes the crystal and each strained cell's atoms, and gives the stresses. Our own scripts combine them and fit the constants.", "caveats": ["Those differ slightly, which adds to the error of any difference between the runs, and can by itself fail a check."]}, "structure": {"cell": {"a": 3.963, "b": 4.529, "c": 6.144}, "sites": [["La", "2a", 0, 0, 0], ["Ni", "2b", 0.5, 0, 0.3916], ["C", "4e", 0.5, 0.1487, 0.6975]], "relaxed_in": "HSE06", "starting_structure": "a calculated one from the Materials Project"}, "values": {"bulk_modulus_in_HSE06_in_GPa": 141, "shear_modulus_in_HSE06_in_GPa": 87, "Young's_modulus_in_HSE06_in_GPa": 217}, "notes_on_the_results": {"notes": ["The DFT code strained the relaxed crystal in HSE06. Its stresses are corrected for a coarse k-mesh by runs of r²SCAN. r²SCAN has next to no gap there, so a second coarse mesh checks that correction.", "Elastic constants in GPa (atoms relaxed under strains of about 2%, x along a and y in the plane of a and b): C₁₁ = 206, C₁₂ = 80.1, C₁₃ = 72.0, C₂₂ = 300, C₂₃ = 113, C₃₃ = 264, C₄₄ = 122, C₅₅ = 83.7, C₆₆ = 71.7.", "A polycrystal, by Hill's mean: bulk modulus 141 GPa, shear modulus 87.4 GPa, Young's modulus 217 GPa, Poisson's ratio 0.24.", "With 729 k-points on the coarse mesh in place of 500, the bulk and shear moduli are 141 and 87.5 GPa, and single strains' stiffnesses move by up to 1%.", "Held at HSE06's lattice and not its own, and with its atoms relaxed, r²SCAN gives a bulk modulus of 146 GPa and a shear modulus of 83.7 GPa."], "on_the_method": {"caveats": ["With 729 k-points on the coarse mesh in place of 500, the bulk and shear moduli are 141 and 87.5 GPa, and single strains' stiffnesses move by up to 1%."]}}, "run_times": {"this_calculation": ["r²SCAN relaxation in a fixed cell for the elastic constants, 7 runs (4 atoms, 19×19×19 k-mesh): from 59 s (5 steps) to 2.9 min (6 steps) on 16 vCPUs (AMD EPYC), summing to 15 min.", "HSE06 relaxation in a fixed cell for the elastic constants, 6 runs (4 atoms, 500 k-points): from 4.7 min to 11 min (both of those: 6 steps) on 16 vCPUs (AMD EPYC), summing to 46 min.", "r²SCAN single point for the elastic constants, 12 runs (4 atoms): from 6 s (500 k-points) to 12 s (9×9×9 k-mesh) on 4 vCPUs (AMD EPYC), summing to 1.9 min.", "r²SCAN single point for the elastic constants, 6 runs (4 atoms, 19×19×19 k-mesh): 18 to 47 s each on 16 vCPUs, summing to 2.5 min.", "HSE06 single point for the elastic constants, 6 runs (4 atoms, 9×9×9 k-mesh): 90 s to 2.1 min each on 16 vCPUs (AMD EPYC), summing to 11 min.", "Together these used 20 vCPU-hours."]}}